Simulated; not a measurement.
{"formula": "Ba2ZrTcO6", "space_group": "Fm-3m", "property": "band gap", "method": {"name": "HSE06, without phonons or spin–orbit coupling", "program": "dft", "known_error": "In our one test on a magnet of a 4d or 5d metal HSE06's gap was about 2 eV wider than the measured one, and in 44 magnetic insulators of 3d metals it missed by 0.7 eV on average."}, "notes": ["Whether the gap is direct is judged in the zone of the magnetic cell, which is twice as large as the crystal's primitive cell and folds its bands.", "The remaining notes are on the crystal's structure and ground state.", "r²SCAN can choose the wrong magnetic order, or give one to a crystal that really has none."], "structure": {"cell": {"a": 8.237}, "sites": [["Ba", "8c", 0.25, 0.25, 0.25], ["Zr", "4a", 0, 0, 0], ["Tc", "4b", 0.5, 0.5, 0.5], ["O", "24e", 0.2545, 0, 0]], "relaxed_in": "r²SCAN", "starting_structure": "a calculated one from the Alexandria database"}, "values": {"band_gap_eV": 2.16, "gap_type": "indirect", "least_direct_gap_eV": 2.5}, "ground_state": {"method": "r²SCAN", "program": "dft", "energy_above_hull_meV_per_atom": 0, "band_gap_eV": 0.95, "magnetic_order": "antiferromagnetic"}, "run_times": {"this_property": ["HSE06 single point (20 atoms, 32 k-points, spin-polarised): 42 s on 16 vCPUs (Intel Xeon)."]}}